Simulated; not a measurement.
{"formula": "PrNdNb2O8", "space_group": "I-4", "property": "refractive index and optical absorption", "method": {"name": "r²SCAN by independent particles, moved to HSE06's gap, without excitons, local fields, phonons or spin–orbit coupling", "program": "our DFT code", "known_error": "We have no test with 4f electrons held in the core, and in our tests on 54 other crystals with direct gaps over 1.2 eV, it missed the refractive index measured below the gap by 3% on average."}, "notes": ["The 4f electrons of Pr and Nd are held in the core, so every transition from or to them is missing, and the real crystal can absorb light below these onsets.", "The onsets share the error of HSE06's gap. In our tests on 35 oxides of early transition metals to which it gave over 4 eV, HSE06's gap was always wider than the measured one, mostly an edge of absorption, by 1.0 eV on average.", "Coordinates of k are in the reciprocal axes of the conventional cell.", "The remaining notes are on the crystal's structure and ground state.", "Pr and Nd are calculated as trivalent, with their 4f electrons held in the core, so those moments and levels are left out. Their PAW files are pslibrary's, regenerated with an added f projector that was set by agreement with VASP.", "Pr's filled 4f level can really lie above the anions' bands, and narrow the gap greatly.", "The gap in r²SCAN is usually too narrow, unless a real 4f level lies inside it."], "structure": {"cell": {"a": 5.351, "c": 11.464}, "sites": [["Pr", "2a", 0, 0, 0], ["Nd", "2c", 0, 0.5, 0.25], ["Nb", "2b", 0, 0, 0.5], ["Nb", "2d", 0, 0.5, 0.75], ["O", "8g", 0.1631, 0.2457, 0.4129], ["O", "8g", 0.166, 0.7452, 0.8362]], "relaxed_in": "r²SCAN", "starting_structure": "a calculated one from the Alexandria database"}, "values": {"refractive_index_at_long_wavelengths": 2.06, "electronic_permittivity": 4.23, "refractive_index_at_589_nm": 2.1, "refractive_index_at_589_nm_by_polarisation": {"across c": 2.12, "along c": 2.05}, "birefringence_at_long_wavelengths": 0.066, "birefringence_at_589_nm": 0.072, "abbe_number": 38, "onset_of_direct_absorption_at_1_per_μm_eV": 5.76, "onset_above_band_gap_eV": 0.09, "onset_of_direct_absorption_at_10_per_μm_eV": 5.94, "direct_absorption_at_589_nm_per_μm": 0, "efficiency_of_an_ideal_solar_cell_0.5_μm_thick_by_direct_absorption_percent": 0.0}, "ground_state": {"method": "r²SCAN", "program": "our DFT code", "energy_above_hull_meV_per_atom": 1, "magnetic_order_without_4f_moments": "none"}, "notes_on_the_results": {"notes": ["Every transition is moved up by 1.09 eV, which makes the least direct gap 5.73 eV, as in HSE06. The band gap in HSE06 is 5.67 eV, and without phonons nothing is absorbed between the two.", "The transition across r²SCAN's least direct gap, at the zone-boundary point k = (0, 0, 1), is weak: its Kane energy 2|p|²/m is 0.37 eV, as a mean over polarisations (0.56 across c and 0.00 along c). That is summed over the 2 transitions within about 0.03 eV of the lowest. The first transition at that point whose mean Kane energy is 1 eV or more lies 0.53 eV higher.", "Some polarisation reaches 1 per μm at 5.75 eV, and at 5.93 eV all of them do, a spread of 0.17 eV. By axis, it is first reached at 5.75 eV across c and 5.93 eV along c.", "Up to 13 eV, the mean ε₂, smoothed by 0.1 eV, has peaks of 6.3 at 6.7 eV and 7.6 at 9.8 eV."]}, "run_times": {"this_property": ["Our DFT code, HSE06 single point with band energies (12 atoms, 32 k-points, bands at 5 k-points): 1.8 min on 16 vCPUs (Intel Xeon).", "Our DFT code, r²SCAN single point with independent-particle optics (12 atoms, 128 k-points, 104 bands, k·p interpolation between the k-points): 97 s on 4 vCPUs (Intel Xeon).", "Our DFT code, r²SCAN single point with independent-particle optics (12 atoms, 128 k-points, 1 k-point for the optics, 43 empty bands): 27 s on 4 vCPUs (Intel Xeon).", "Together these used 37 vCPU-minutes."]}}